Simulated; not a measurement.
{"formula": "BaGeP2", "space_group": "I-42d", "property": "effective masses", "method": {"name": "r²SCAN+rVV10 without spin–orbit coupling or phonons, as the bare bands' conductivity masses, averaged over each edge's carriers at 300 K", "program": "The DFT code and BoltzTraP2 26.3.1", "known_error": "In our tests against HSE06 with spin–orbit coupling, r²SCAN's mean masses were 8% off for the electrons of 12 semiconductors and 13% off for the holes of nine, which were mostly too light."}, "notes": ["A carrier's mass is the harmonic mean over directions.", "The distance to the next band is the least at one k-point, among the states within 0.1 eV of the edge.", "Coordinates of k are in the reciprocal axes of the conventional cell."], "caution": "The crystal's structure or ground state is in some doubt; see the notes after the results.", "values": {"electron_mass_mₑ": 0.39, "electron_masses_by_direction_mₑ": {"in the ab plane": 0.36, "along c": 0.45}, "electron_density_of_states_mass_mₑ": 0.94, "effective_density_of_conduction_states_at_300_K_per_cm3": 2.3e+19, "conduction_bottom_at": "near k = (0.65, 0, 0)", "distance_to_the_next_conduction_band_eV": 0.66, "hole_mass_mₑ": 0.44, "hole_masses_by_direction_mₑ": {"in the ab plane": 0.64, "along c": 0.27}, "hole_density_of_states_mass_mₑ": 0.46, "effective_density_of_valence_states_at_300_K_per_cm3": 7.7e+18, "valence_top_at": "Γ", "distance_to_the_next_valence_band_eV": 1.26}, "structure": {"cell": {"a": 7.202, "c": 7.881}, "sites": [["Ba", "4a", 0, 0, 0], ["Ge", "4b", 0, 0, 0.5], ["P", "8d", 0.3458, 0.25, 0.125]], "relaxed_in": "r²SCAN+rVV10", "starting_structure": "a calculated one from the Alexandria database"}, "ground_state": {"method": "r²SCAN+rVV10", "program": "dft", "energy_above_hull_meV_per_atom": 59, "magnetic_order": "none"}, "notes_on_the_results": {"notes": ["The remaining notes are on the crystal's structure and ground state.", "At its size, the gap in r²SCAN+rVV10 is typically 20 to 40% too narrow, by our tests, and can be under half the real one."]}, "run_times": {"this_property": ["r²SCAN+rVV10 single point with band energies, 2 runs (8 atoms, 5×5×5 k-mesh): 7 s (bands at 1 k-point) and 11 s (bands at 36 k-points) on 4 vCPUs (AMD EPYC).", "r²SCAN+rVV10 single point with band energies, 5 runs (8 atoms, 5×5×5 k-mesh): from 9 s (bands at 184 k-points) to 12 s (bands at 320 k-points) on 16 vCPUs (AMD EPYC), summing to 53 s.", "BoltzTraP2, band interpolation and Boltzmann transport (8 atoms, 3 bands, 615 irreducible k-points): 14 s on 4 vCPUs (AMD EPYC).", "Together these used 16 vCPU-minutes."]}}